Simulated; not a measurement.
{"formula": "BaPt3Si", "space_group": "P4mm", "property": "relaxed structure and formation energy", "method": {"name": "r²SCAN", "program": "our DFT code", "known_error": "On alloys and other crystals with few anions or none in our tests, it missed measured formation enthalpies by 0.05 eV per atom and volumes by 1.5% on average. Its competing phases and elements may have used one too. Put on one zero, their energies agreed within 0.13 meV per atom in nine of ten, but about one magnetic run in fifty ended in another state."}, "notes": ["A learned potential took the relaxation's first steps, and DFT finished it. No distortion of lower symmetry was looked for, except any that an order of spins or orbitals brings, so the crystal may be unstable against one.", "The values with spin–orbit coupling rest on a further run, with no atom moved. All the others leave it out. In our tests on six compounds, our DFT code and VASP differed by 0.01 eV per atom on average in the coupling's effect on the formation energy.", "The hull is built from a list of measured and predicted phases of these elements, in the same method. Most of those were relaxed by a learned potential and then loosely by DFT, which in a few left the potential's cell as it was.", "In our tests the cohesive energies of 22 transition metals missed by 0.4 eV per atom on average, and a compound carries its elements' errors in proportion.", "The states at the Fermi level are averaged over about 0.1 eV.", "A label such as Pt1 counts that element's sites, in the structure's order.", "The formation energy is relative to bcc Ba, fcc Pt and diamond Si.", "Our list of phases has no other structure of this formula, so none was compared."], "structure": {"cell": {"a": 4.25, "c": 5.462}, "sites": [["Ba", "1a", 0, 0, 0], ["Pt", "1b", 0.5, 0.5, 0.1309], ["Pt", "2c", 0.5, 0, 0.493], ["Si", "1b", 0.5, 0.5, 0.7005]], "relaxed_in": "r²SCAN", "before_relaxation": {"source": "a calculated one, made by putting other elements into a structure from the Materials Project or the Crystallography Open Database and relaxing it with the learned potential PET-OMat", "space_group": "P4mm", "cell": {"a": 4.312, "c": 5.451}, "sites": [["Ba", "1a", 0, 0, 0], ["Pt", "1b", 0.5, 0.5, 0.1384], ["Pt", "2c", 0.5, 0, 0.4965], ["Si", "1b", 0.5, 0.5, 0.7026]]}}, "values": {"formation_energy_eV_per_atom": -0.901, "energy_above_hull_meV_per_atom": 21, "cohesive_energy_eV_per_atom": 5.65, "band_gap_eV": 0.0, "states_at_fermi_level_per_eV_per_atom": 0.19, "unenhanced_sommerfeld_coefficient_mJ_per_K2_per_mol_of_atoms": 0.44, "density_g_per_cm3": 12.63, "volume_Å3_per_atom": 19.73, "magnetic_order": "none", "formation_energy_with_spin_orbit_eV_per_atom": -0.85, "band_gap_with_spin_orbit_eV": 0.0, "states_at_fermi_level_with_spin_orbit_per_eV_per_atom": 0.16, "dimensions_of_bonding": 3, "is_polar": true, "nearest_neighbours_Å": {"Pt–Si": 2.35, "Ba–Pt": 3.09}, "neighbours": {"Ba": "12 Pt (4 at 3.09, 4 at 3.43 and 4 at 3.49 Å) and 4 Si at 3.42 Å", "Pt1": "1 Si at 2.35 Å, 4 Pt at 2.90 Å and 4 Ba at 3.09 Å", "Pt2": "2 Si at 2.41 Å (124° apart), 6 Pt (2 at 2.90 and 4 at 3.01 Å) and 4 Ba (2 at 3.43 and 2 at 3.49 Å)", "Si": "5 Pt (1 at 2.35 and 4 at 2.41 Å) and 4 Ba at 3.42 Å [1 more Pt at 3.11 Å]"}, "lowest_mixture_of_other_formulas": [{"formula": "Ba2Pt4Si", "space_group": "I-4m2", "share_of_atoms": 0.7, "formation_energy_eV_per_atom": -0.989, "structure_is_from": "our own calculations"}, {"formula": "Pt2Si", "space_group": "I4/mmm", "share_of_atoms": 0.3, "formation_energy_eV_per_atom": -0.769, "structure_is_from": "the Materials Project"}], "energy_above_that_mixture_meV_per_atom": 21}, "notes_on_the_results": {"notes": ["No lower state came from starting with parallel spins.", "Its electrons could fill whole bands, but these overlap the next by at least 1.92 eV."]}, "run_times": {"relaxation_and_ground_state": ["The learned potential PET-MAD, first guess at the structure, which DFT may not use (5 atoms): 13 s on 4 vCPUs (Intel Xeon).", "Our DFT code, r²SCAN single point, 5 runs (5 atoms): from 8 s (360 k-points, light settings) to 15 s (360 k-points, spin-polarised, light settings) on 4 vCPUs (AMD EPYC), summing to 62 s.", "Our DFT code, r²SCAN relaxation (5 atoms, 360 k-points, 4 steps): 13 s on 4 vCPUs (AMD EPYC).", "Our DFT code, r²SCAN single point with band energies (5 atoms, 567 k-points, bands at 214 k-points): 15 s on 4 vCPUs (AMD EPYC).", "Our DFT code, r²SCAN single point with density of states (5 atoms, 216 k-points, 1,728-point k-mesh for the density of states): 18 s on 4 vCPUs (AMD EPYC).", "Our DFT code, r²SCAN+SOC single point with density of states (5 atoms, 216 k-points, 1,728-point k-mesh for the density of states): 22 s on 16 vCPUs (AMD EPYC).", "Together these used 14 vCPU-minutes."]}}